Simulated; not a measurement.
{"formula": "Cd3TeS2", "space_group": "Fdd2", "property": "electric field gradients and quadrupole couplings", "method": {"name": "r²SCAN+rVV10", "program": "dft", "known_error": "In our tests on 74 crystals, 83 quadrupole couplings of various elements lay typically 10% from the measured ones, and within 25% four times in five, though small ones can be far off."}, "notes": ["The gradients are for atoms at rest. Vzz is the tensor's principal value of largest size. A coupling is the size of eQVzz/h, for the isotope's tabulated quadrupole moment Q (Stone, IAEA, INDC(NDS)-0833, 2021). A site's number counts its element's sites in the structure's order.", "Spin–orbit coupling is left out, which can move the gradients at and beside Te. In our tests it moved some heavy elements' by next to nothing, and Bi's in Bi₂Se₃ by over half.", "The remaining notes are on the crystal's structure and ground state.", "Without spin–orbit coupling, a narrow gap in r²SCAN+rVV10 of a compound of Sb, Te, Hg or Tl can be too wide as well as too narrow."], "caution": "Some of these results are doubtful; see the notes after them.", "values": {"sites": {"Cd1": {"Vzz_1e21_V_per_m2": 3.08, "asymmetry": 0.29}, "Cd2": {"Vzz_1e21_V_per_m2": 2.23, "asymmetry": 0.91}, "Cd3": {"Vzz_1e21_V_per_m2": -3.26, "asymmetry": 0.41}, "Te": {"Vzz_1e21_V_per_m2": -3.74, "asymmetry": 0.29}, "S1": {"Vzz_1e21_V_per_m2": -1.57, "asymmetry": 0.63, "Vzz_axis": "along c", "isotope": "33S", "quadrupole_coupling_size_MHz": 2.63, "highest_NQR_line_MHz": 1.4}, "S2": {"Vzz_1e21_V_per_m2": 1.29, "asymmetry": 0.34, "Vzz_axis": "at 80° to its shortest bond (to Cd)", "isotope": "33S", "quadrupole_coupling_size_MHz": 2.16, "highest_NQR_line_MHz": 1.1}, "S3": {"Vzz_1e21_V_per_m2": 2.15, "asymmetry": 0.56, "Vzz_axis": "at 62° to its shortest bond (to Cd)", "isotope": "33S", "quadrupole_coupling_size_MHz": 3.61, "highest_NQR_line_MHz": 1.9}}}, "structure": {"cell": {"a": 8.579, "b": 25.74, "c": 12.114}, "sites": [["Cd", "16b", 0.0005, 0.2406, 0], ["Cd", "16b", 0.0184, 0.4186, 0.5164], ["Cd", "16b", 0.0182, 0.0783, 0.511], ["Te", "16b", 0.0017, 0.3295, 0.1331], ["S", "8a", 0, 0, 0.1355], ["S", "8a", 0, 0, 0.6361], ["S", "16b", 0.0006, 0.164, 0.1334]], "relaxed_in": "r²SCAN+rVV10", "starting_structure": "a calculated one from the Alexandria database"}, "ground_state": {"method": "r²SCAN+rVV10", "program": "dft", "energy_above_hull_meV_per_atom": 23, "magnetic_order": "none"}, "notes_on_the_results": {"notes": ["By Löwdin's projections, S1's p orbital along the axis of Vzz holds 1.76 electrons, and the two across it 1.74 each on average; S2's p orbital along the axis of Vzz holds 1.73 electrons, and the two across it 1.75 each on average; S3's p orbital along the axis of Vzz holds 1.72 electrons, and the two across it 1.76 each on average. These counts move charge from anions to cations, so they compare only between sites with like neighbours, and to about 0.03 electron. In our tests an imbalance of under 0.2 electron followed the gradient poorly.", "Where the asymmetry is near 1, Vzz's sign and axis say little."]}, "run_times": {"this_property": ["r²SCAN+rVV10 single point with electric field gradients (24 atoms, 75 k-points): 25 s on 16 vCPUs (AMD EPYC).", "r²SCAN+rVV10 single point (24 atoms, 75 k-points): 25 s on 16 vCPUs (AMD EPYC).", "Together these used 13 vCPU-minutes."]}}